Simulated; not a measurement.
{"formula": "ThNiSn", "space_group": "F-43m", "property": "refractive index and optical absorption", "method": {"name": "r²SCAN by independent particles, moved to HSE06's gap, without excitons, local fields, phonons or spin–orbit coupling", "program": "dft", "known_error": "In our test on PbTe, whose gap spin–orbit coupling nearly closes, this method falsely made it a solar cell of 28% efficiency."}, "notes": ["The onsets share the error of HSE06's gap. In our tests on eight compounds of Cr, Fe, Co or Ni without moments, HSE06's gap was always wider than the measured one, by 0.5 to 2.3 eV, about as much as it lay above plain r²SCAN's.", "The remaining notes are on the crystal's structure and ground state.", "The ground state's two gaps alone don't show whether spin–orbit coupling has inverted the bands.", "In an intermetallic compound, boride, carbide or silicide of a transition metal, the gap in r²SCAN can be too wide as well as too narrow.", "With spin–orbit coupling a gap in r²SCAN is usually too narrow, unless the bands are inverted, so it needn't be nearer the real one than the gap without."], "caution": "Some of these results are doubtful; see the notes after them.", "values": {"refractive_index_at_long_wavelengths": 4.97, "electronic_permittivity": 24.7, "refractive_index_at_589_nm": 3.57, "abbe_number": null, "onset_of_direct_absorption_at_1_per_μm_eV": 0.63, "onset_above_band_gap_eV": 0.06, "onset_of_direct_absorption_at_10_per_μm_eV": 0.95, "direct_absorption_at_589_nm_per_μm": 54, "efficiency_of_an_ideal_solar_cell_0.5_μm_thick_by_direct_absorption_percent": 16.9}, "structure": {"cell": {"a": 6.561}, "sites": [["Th", "4a", 0, 0, 0], ["Ni", "4c", 0.25, 0.25, 0.25], ["Sn", "4b", 0.5, 0.5, 0.5]], "relaxed_in": "r²SCAN", "starting_structure": "a measured one from the Crystallography Open Database"}, "ground_state": {"method": "r²SCAN", "program": "dft", "energy_above_hull_meV_per_atom": 0, "magnetic_order": "none"}, "notes_on_the_results": {"notes": ["Spin–orbit coupling takes much of HSE06's gap, so this spectrum, which lacks it, may be far from the real one.", "Every transition is moved up by 0.09 eV, which makes the least direct gap 0.62 eV, as in HSE06. The band gap in HSE06 is 0.56 eV, and without phonons nothing is absorbed between the two.", "The transition across r²SCAN's least direct gap, at X, is weak: its Kane energy 2|p|²/m is 0.52 eV, as a mean over polarisations. That is summed over the 2 transitions within about 0.03 eV of the lowest. The first transition at that point whose mean Kane energy is 1 eV or more lies 2.66 eV higher.", "Up to 8 eV, the mean ε₂, smoothed, has peaks of 26 at 1.7 eV, 18 at 3.2 eV, 18 at 4.3 eV and 8.2 at 6.7 eV.", "Light of 589 nm lies above the direct gap, so the index there is the real part of a complex one, which we haven't tested and which can change fast with the wavelength. The index doesn't rise from 656 nm to 486, where it is 3.98 and 3.67, so it has no Abbe number.", "Sunlight (AM1.5G) offers 64.1 mA/cm² above the band gap of 0.56 eV, of which a film 500 nm thick on a mirror, with no reflection at its front, absorbs 61.3 by direct transitions. With only the radiative loss of a perfect absorber with that gap, a film's efficiency would be 16.9%.", "Spin–orbit coupling, which is left out, narrows the least direct gap by 0.35 eV, and may move the onsets by as much. A solar cell's efficiency could be far from this one.", "Spin–orbit coupling may invert these bands, which would make this spectrum's edge false.", "The remaining notes are on the crystal's structure and ground state.", "Learned potentials relaxed some other structures of this formula and put them higher, and DFT didn't calculate them, so one may still be lower."]}, "run_times": {"this_property": ["HSE06 single point with band energies, 2 runs (3 atoms, 6×6×6 k-mesh, bands at 1 k-point): 12 to 13 s each on 16 vCPUs (AMD EPYC).", "r²SCAN single point with independent-particle optics, 2 runs (3 atoms, 432 k-points): 6 s (1 k-point for the optics, 23 empty bands) and 24 s (31 empty bands) on 4 vCPUs (AMD EPYC).", "Together these used 8.7 vCPU-minutes."]}}